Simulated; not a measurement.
{"formula": "Rb3NaHg2H8", "space_group": "P-3m1", "property": "Bader charges", "method": {"name": "r²SCAN, with Bader's analysis of the density", "program": "our DFT code", "known_error": "In our tests on over 100 crystals, our DFT code's and VASP's mean charges of an element differed by 0.01 e in the median, and by about 0.3 e at most, in perchlorates, where our DFT code's match a calculation with all the electrons."}, "notes": ["Sites are numbered by element in the order of the structure's list, and are given only where an element's atoms differ by 0.05 e or more.", "A Bader charge is not an oxidation state: in a salt it's usually smaller, and in an alloy it also counts how the atoms share the space.", "Our own script averages the atoms' charges, and gives any maximum of the density on a bond between two like atoms of a non-metal or metalloid to those atoms.", "The values leave out spin–orbit coupling.", "The remaining notes are on the crystal's structure and ground state.", "The gap in r²SCAN is typically 20 to 30% too narrow, by our tests."], "structure": {"cell": {"a": 6.128, "c": 8.129}, "sites": [["Rb", "1a", 0, 0, 0], ["Rb", "2d", "1/3", "2/3", 0.3257], ["Na", "1b", 0, 0, 0.5], ["Hg", "2d", "1/3", "2/3", 0.7676], ["H", "2d", "1/3", "2/3", 0.9803], ["H", "6i", 0.1763, 0.8237, 0.6741]], "relaxed_in": "r²SCAN", "starting_structure": "a calculated one from the Alexandria database"}, "values": {"mean_charges_e": {"Rb": 0.81, "Na": 0.83, "Hg": 0.1, "H": -0.44}, "charges_of_unlike_sites_e": {"H1": -0.34, "H2": -0.47}, "mean_basin_volumes_Å3": {"Rb": 29.4, "Na": 10.3, "Hg": 30.5, "H": 13.1}}, "ground_state": {"method": "r²SCAN", "program": "our DFT code", "energy_above_hull_meV_per_atom": 25, "magnetic_order": "none"}, "run_times": {"this_property": ["Our DFT code, r²SCAN single point with Bader charges (14 atoms, 144 k-points): 18 s on 4 vCPUs (Intel Xeon)."]}}